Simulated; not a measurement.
{"formula": "CsTbZnTeSe2", "space_group": "Cmcm", "property": "effective masses", "method": {"name": "r²SCAN+rVV10 without spin–orbit coupling or phonons, as the bare bands' conductivity masses, averaged over each edge's carriers at 300 K", "program": "Our DFT code and BoltzTraP2 26.3.1", "known_error": "We have no test with 4f electrons in the core, and in our tests against HSE06 with spin–orbit coupling, r²SCAN's mean masses were 8% off for the electrons of 12 semiconductors and 13% off for the holes of nine, which were mostly too light."}, "notes": ["A carrier's mass is the harmonic mean over directions.", "The distance to the next band is the least at one k-point, among the states within 0.1 eV of the edge.", "Spin–orbit coupling on its heavy atoms can change the masses markedly.", "Real 4f levels, which are left out, can lie within the gap, and then take the place of a band edge.", "Coordinates of k are in the reciprocal axes of the conventional cell.", "The remaining notes are on the crystal's structure and ground state.", "Tb is calculated as trivalent, with its 4f electrons held in the core, so their moment and levels are left out. Its PAW file is pslibrary's, regenerated with an added f projector that was set by agreement with VASP.", "The gap in r²SCAN+rVV10 is usually too narrow, but the 4f levels that are left out, above all Pr's and Tb's, can really lie inside a wide gap, and make the real one narrower still.", "With spin–orbit coupling a gap in r²SCAN+rVV10 is usually too narrow, so it needn't be nearer the real one than the gap without.", "The ground state's values with spin–orbit coupling are our DFT code's without it, plus the changes that VASP finds in r²SCAN, since our DFT code can't add it with our PAW files that hold 4f electrons in the core."], "caution": "The crystal's structure or ground state is in some doubt; see the notes after the results.", "structure": {"cell": {"a": 4.213, "b": 16.527, "c": 11.352}, "sites": [["Cs", "4c", 0, 0.2379, 0.25], ["Tb", "4a", 0, 0, 0], ["Zn", "4c", 0, 0.5305, 0.25], ["Te", "4c", 0, 0.9279, 0.25], ["Se", "8f", 0, 0.3908, 0.5683]], "relaxed_in": "r²SCAN+rVV10", "starting_structure": "a calculated one from the Open Quantum Materials Database"}, "values": {"electron_mass_mₑ": 0.58, "electron_masses_by_direction_mₑ": {"along a": 0.26, "along c": 1.2, "along b": 1.8}, "electron_density_of_states_mass_mₑ": 0.77, "effective_density_of_conduction_states_at_300_K_per_cm3": 1.7e+19, "conduction_bottom_at": "zone-boundary point k = (0, 1, 0)", "distance_to_the_next_conduction_band_eV": 0.26, "hole_mass_mₑ": 0.48, "hole_masses_by_direction_mₑ": {"along a": 0.2, "along c": 0.98, "along b": 4.2}, "hole_density_of_states_mass_mₑ": 0.82, "effective_density_of_valence_states_at_300_K_per_cm3": 1.9e+19, "valence_top_at": "Γ", "distance_to_the_next_valence_band_eV": 0.08}, "ground_state": {"method": "r²SCAN+rVV10", "program": "our DFT code", "energy_above_hull_meV_per_atom": 20, "magnetic_order_without_4f_moments": "none"}, "notes_on_the_results": {"notes": ["The remaining notes are on the crystal's structure and ground state.", "The ground state's band edges weren't searched for again with spin–orbit coupling, so its gap with that may be too wide."]}, "run_times": {"this_property": ["Our DFT code, r²SCAN+rVV10 single point with band energies, 6 runs (12 atoms, 24 k-points): from 4 s (bands at 34 k-points) to 68 s (bands at 251 k-points) on 16 vCPUs, summing to 2.7 min.", "BoltzTraP2, band interpolation and Boltzmann transport (12 atoms, 4 bands, 660 irreducible k-points): 16 s on 4 vCPUs (Intel Xeon).", "Together these used 45 vCPU-minutes."]}}